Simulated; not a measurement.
{"formula": "BN", "space_group": "F-43m", "property": "a dopant's or impurity's charge states, levels and formation energy", "of": {"defect": "Br on N's site"}, "series": ["Guests on N's site in BN (F-43m)", "Br on N's site in different crystals"], "results": {"r²SCAN": {"method": {"name": "r²SCAN supercell at one k-point, searched from several starting structures in PBEsol, corrected for its size, and set against HSE06's band edges, with the energies of the states that are stable or nearly so from a larger supercell of 280 atoms", "program": "VASP 6.6.1 for the supercells and the alignment of the band edges, and our DFT code for the host's permittivities, gap in HSE06 and competing phases, with our own scripts for the search, the relaxations and the size correction", "known_error": "As it's run here, against 16 measured levels of s and p elements on a site (12 in Si or Ge), this method was 0.09 eV off on average, or 7% of the gap (34% at worst), where guessing mid-gap is 31% off. That passed our mark. It gave no value for 2 more. The tests of the method as it's run here weren't blind: the calculation, and our rules for which values count, were refined after results on those cases had been seen, though nothing was fitted to them. Formation energies were checked only for 8 interstitial 3d metals in Si, and were 0.43 eV (16%) from measured ones on average, and mostly too low.", "formation_energies": "They are VASP's, all lowered by 0.20 eV, which is our DFT code's difference from it on single points at a charge of +2, each with its own elements. That is because VASP's PAW files here are lighter."}, "values": {"host_band_gap_in_HSE06_eV": 5.79, "stable_charges": [2, 1, 0, -1], "transition_levels": [{"charges": "+2/+1", "above_valence_band_eV": 4.55, "below_conduction_band_eV": 1.24}, {"charges": "+1/0", "above_valence_band_eV": 5.13, "below_conduction_band_eV": 0.66}, {"charges": "0/-1", "above_valence_band_eV": 5.75, "below_conduction_band_eV": 0.04}], "formation_energy_with_fermi_level_at_valence_band_top_eV": {"+2": 5.11, "+1": 9.66, "0": 14.79, "-1": 20.54, "-2": 26.64}, "formation_energy_with_fermi_level_in_mid_gap_eV": 10.9, "growth_for_these_energies": {"favours_the_defect": "most", "chemical_potentials_from_elements_at_0_K_eV": {"Br": -1.08, "N": -2.63}, "in_equilibrium_with": ["elemental B", "Br₂ gas at 1000 K and 1 bar"]}, "unpaired_electrons": {"+2": 0, "+1": 1, "0": 0, "-1": 1}}, "bader_charges": {"method": "Bader's partition of r²SCAN's density in our DFT code, on VASP's structures and spins, in units of e. They are usually much smaller than formal charges.", "by_the_cell's_charge": {"+2": {"guest": -0.69, "atom_that_it_replaces": -2.26, "nearest_neighbours": [{"element": "B", "count": 4, "mean_charge": 2.24, "in_the_perfect_crystal": 2.26}]}, "+1": {"guest": -0.66, "atom_that_it_replaces": -2.26, "nearest_neighbours": [{"element": "B", "count": 4, "mean_charge": 2.12, "in_the_perfect_crystal": 2.26}]}, "0": {"guest": -0.66, "atom_that_it_replaces": -2.26, "nearest_neighbours": [{"element": "B", "count": 4, "mean_charge": 2.0, "in_the_perfect_crystal": 2.26}]}, "−1": {"guest": -0.64, "atom_that_it_replaces": -2.26, "nearest_neighbours": [{"element": "B", "count": 4, "mean_charge": 1.87, "in_the_perfect_crystal": 2.26}]}}}, "second_code": {"method": "Our DFT code repeated the stable states in r²SCAN as single points on VASP's structures and spins, with its own PAW files and its own energies of the elements. It then searched each for a lower electronic state, with the spin free and the atoms held. The structures, the band edges, any change in a larger supercell and any hydrogen-like estimate are taken from the first calculation, so those aren't checked.", "levels_above_valence_band": {"(+2/+1)": {"VASP_eV": 4.55, "dft_eV": 4.57, "difference_as_percent_of_the_gap": 0.4}, "(+1/0)": {"VASP_eV": 5.13, "dft_eV": 5.12, "difference_as_percent_of_the_gap": -0.1}, "(0/−1)": {"VASP_eV": 5.75, "dft_eV": 5.74, "difference_as_percent_of_the_gap": -0.2}}, "formation_energy_from_the_elements_in_mid_gap": {"VASP_eV": 12.65, "dft_eV": 12.45, "difference_as_percent": -1.6}, "search_by_charge": {"+2": "It found no state more than 0.05 eV lower.", "+1": "It found no state more than 0.05 eV lower.", "0": "It found no state more than 0.05 eV lower.", "−1": "It found no state more than 0.05 eV lower."}}, "g0w0": {"method": "Our DFT code ran G₀W₀ from r²SCAN, without spin–orbit coupling, on the host's own cell, with a k-mesh of 6×6×6, and on the defect's closed shells, with the supercell's 128 sites and one k-point. A closed shell's quasiparticle gives the level with the atoms held, and our own code corrects that for the cell's size, taking its charge as a point. VASP's energy of the relaxation that follows is added where an electron leaves, and subtracted where one arrives. A level that takes several electrons at once is the mean of its steps. These levels weren't converged in the cell's size or checked against measurements, and a d or f level can depend strongly on the functional from which G₀W₀ starts.", "host's_gap_eV": 6.64, "levels": {"(+2/+1)": {"r²SCAN's_level_as_percent_of_HSE06's_gap": 79, "G₀W₀'s_level_above_its_valence_band_eV": 5.01, "as_percent_of_its_gap": 75, "steps": [{"from_charge": 2, "to_charge": 1, "G₀W₀'s_level_with_the_atoms_held_eV": 5.5, "r²SCAN's_relaxation_energy_eV": 0.54, "change_in_a_larger_supercell_eV": 0.05}]}, "(+1/0)": {"r²SCAN's_level_as_percent_of_HSE06's_gap": 89, "G₀W₀'s_level_above_its_valence_band_eV": 5.48, "as_percent_of_its_gap": 83, "steps": [{"from_charge": 0, "to_charge": 1, "G₀W₀'s_level_with_the_atoms_held_eV": 4.43, "r²SCAN's_relaxation_energy_eV": 1.0, "change_in_a_larger_supercell_eV": 0.05}]}, "(0/−1)": {"r²SCAN's_level_as_percent_of_HSE06's_gap": 99, "G₀W₀'s_level_above_its_valence_band_eV": 6.31, "as_percent_of_its_gap": 95, "steps": [{"from_charge": 0, "to_charge": -1, "G₀W₀'s_level_with_the_atoms_held_eV": 7.2, "r²SCAN's_relaxation_energy_eV": 0.64, "change_in_a_larger_supercell_eV": -0.25}]}}}}, "HSE06": {"method": {"name": "HSE06 supercell at one k-point, with the atoms relaxed from where r²SCAN left them after a search in PBEsol, and corrected for its size, with r²SCAN's changes of energy in a larger supercell of 280 atoms", "program": "Our DFT code, after the semilocal runs in VASP 6.6.1, with our own scripts for the search, the relaxations and the size correction", "known_error": "As it's run here, against 18 measured levels of s and p elements on a site (13 in Si or Ge), this method was 0.08 eV off on average, or 9% of the gap (36% at worst), and mostly too high, where guessing mid-gap is 32% off. That passed our mark. The tests of the method as it's run here weren't blind: the calculation, and our rules for which values count, were refined after results on those cases had been seen, though nothing was fitted to them."}, "values": {"host_band_gap_eV": 5.79, "stable_charges": [2, 1, 0, -1, -2], "transition_levels": [{"charges": "+2/+1", "above_valence_band_eV": 4.55, "below_conduction_band_eV": 1.24}, {"charges": "+1/0", "above_valence_band_eV": 5.0, "below_conduction_band_eV": 0.79}, {"charges": "0/-1", "above_valence_band_eV": 5.66, "below_conduction_band_eV": 0.13}, {"charges": "-1/-2", "above_valence_band_eV": 5.73, "below_conduction_band_eV": 0.06}], "capture_of_a_carrier": {"charge_before": 1, "captures": "hole", "zero_phonon_line_eV": 4.55, "relaxation_energy_eV": 1.07, "mean_phonon_energy_meV": 108, "huang_rhys_factor": 10.0, "classical_barrier_to_nonradiative_capture_eV": 2.82, "emission_peak_if_radiative_eV": 3.48, "emission_width_at_300_K_eV": 0.81}}}, "DD-RSH-CAM": {"method": {"name": "DD-RSH-CAM supercell at one k-point, with the atoms relaxed from where r²SCAN left them after a search in PBEsol, and corrected for its size, with r²SCAN's changes of energy in a larger supercell of 280 atoms", "program": "Our DFT code, after the semilocal runs in VASP 6.6.1, with our own scripts for the search, the relaxations and the size correction", "known_error": "As it's run here, against 16 measured levels of s and p elements on a site (13 in Si or Ge), this method was 0.10 eV off on average, or 10% of the gap (42% at worst), and mostly too high, where guessing mid-gap is 31% off. That passed our mark. It gave no value for 2 more. The tests of the method as it's run here weren't blind: the calculation, and our rules for which values count, were refined after results on those cases had been seen, though nothing was fitted to them."}, "values": {"host_band_gap_eV": 6.54, "stable_charges": [2, 1, 0, -1, -2], "transition_levels": [{"charges": "+2/+1", "above_valence_band_eV": 5.09, "below_conduction_band_eV": 1.45}, {"charges": "+1/0", "above_valence_band_eV": 5.54, "below_conduction_band_eV": 1.0}, {"charges": "0/-1", "above_valence_band_eV": 6.17, "below_conduction_band_eV": 0.37}, {"charges": "-1/-2", "above_valence_band_eV": 6.24, "below_conduction_band_eV": 0.3}], "capture_of_a_carrier": {"charge_before": 1, "captures": "hole", "zero_phonon_line_eV": 5.09, "relaxation_energy_eV": 1.09, "mean_phonon_energy_meV": 110, "huang_rhys_factor": 9.9, "classical_barrier_to_nonradiative_capture_eV": 3.68, "emission_peak_if_radiative_eV": 4.0, "emission_width_at_300_K_eV": 0.83}}}}, "formation_energy_from_the_elements_in_mid_gap": {"about": "The guest comes from its element at 0 K, and any atom that it replaces returns to its own, so no compound limits their chemical potentials. The Fermi level is in the middle of HSE06's gap, and each method has its own lowest charge there. The elements have r²SCAN's structures and magnetic orders in each method, but for weak moments and moves worth under 0.05 eV, and any change that r²SCAN found in a larger supercell is added in each. Unless it's noted otherwise, the r²SCAN and rev-vdW-DF2 values are VASP's, shifted by our DFT code's difference from it on single points in r²SCAN. The HSE06 value comes from the same code and supercells as its levels, with no dispersion forces. The rev-vdW-DF2 value comes from single points in VASP on r²SCAN's structures and spins, at each charge within 0.5 eV of the lowest in r²SCAN. HSE06's and rev-vdW-DF2's formation energies haven't been checked against measurements. The shift of VASP's values is 0.20 eV downwards.", "r²SCAN": {"program": "VASP, shifted towards our DFT code", "charge": 2, "energy_eV": 12.45}, "HSE06": {"program": "our DFT code", "charge": 2, "energy_eV": 12.26, "by_charge_with_fermi_level_at_valence_band_top_eV": {"+2": 6.47, "+1": 11.02, "0": 16.02, "−1": 21.68, "−2": 27.41}}, "rev-vdW-DF2": {"program": "VASP, shifted towards our DFT code", "charge": 2, "energy_eV": 12.47}, "agreement": {"on_the_sign": "they agree", "spread_eV": 0.21, "spread_as_percent_of_the_mean_size": 2}}, "explaining_quantities": {"about": "These are for the first supercell, and the charges that came out stable, except those whose energy is only an estimate. Each functional relaxes from the last one's structure, and stops once it's predicted to gain under 8 meV more (16 in r²SCAN, after its first step), so distances may be a few hundredths of an Å off its own minimum, or still the last one's. One k-point can split bonds that should be equal, by as much as 6% for a soft centre in a narrow gap, and so a splitting of that size doesn't show a real distortion. A guest's move off its site may be false too. Orbitals are Kohn–Sham ones at the supercell's one k-point, which misses the band edges, and count from that functional's own valence-band top with no correction for the cell's charge, so they aren't transition levels. The nearest atoms needn't all be bonded.", "host_band_edges_on_r²SCAN's_structure_with_the_mean_potentials_aligned": {"r²SCAN": {"valence_band_top_eV": 0.0, "conduction_band_bottom_eV": 4.98}, "HSE06": {"valence_band_top_eV": -0.7, "conduction_band_bottom_eV": 5.09}}, "host_static_permittivity_in_r²SCAN_principal_values": [6.9, 6.9, 6.9], "r²SCAN": {"moments_and_shares": "within VASP's atomic spheres", "nearest_atoms_of_the_replaced_atom_Å": {"B": [1.56, 1.56, 1.56, 1.56]}, "by_charge": {"+2": {"no_atom_moved_in_this_functional": true, "nearest_atoms_Å": {"B": [1.9, 1.9, 1.9, 1.9]}, "guest_off_its_site_Å": 0.01, "largest_move_of_a_host_atom_Å": 0.34, "the_cell's_moment_μB": 0, "highest_filled_orbital": {"eV": -0.3, "percent_on_the_guest": 1}, "lowest_empty_orbital": {"eV": 4.92, "percent_on_the_guest": 8}}, "+1": {"nearest_atoms_Å": {"B": [1.88, 1.89, 1.89, 2.14]}, "guest_off_its_site_Å": 0.06, "largest_move_of_a_host_atom_Å": 0.63, "the_cell's_moment_μB": 1, "moment_on_the_guest_μB": 0.02, "highest_filled_orbital": {"eV": 3.67, "percent_on_the_guest": 6}, "lowest_empty_orbital": {"eV": 5.05, "percent_on_the_guest": 5}}, "0": {"nearest_atoms_Å": {"B": [1.89, 1.89, 1.89, 2.24]}, "guest_off_its_site_Å": 0.08, "largest_move_of_a_host_atom_Å": 0.75, "the_cell's_moment_μB": 0, "highest_filled_orbital": {"eV": 3.73, "percent_on_the_guest": 2}, "lowest_empty_orbital": {"eV": 5.6, "percent_on_the_guest": 6}}, "-1": {"nearest_atoms_Å": {"B": [1.86, 1.87, 2.12, 2.22]}, "guest_off_its_site_Å": 0.05, "largest_move_of_a_host_atom_Å": 0.69, "the_cell's_moment_μB": 1, "moment_on_the_guest_μB": 0.04, "highest_filled_orbital": {"eV": 4.38, "percent_on_the_guest": 9}, "lowest_empty_orbital": {"eV": 5.62, "percent_on_the_guest": 5}}}}, "HSE06": {"moments_and_shares": "Hirshfeld's and Voronoi's, in our DFT code", "nearest_atoms_of_the_replaced_atom_Å": {"B": [1.56, 1.56, 1.56, 1.56]}, "by_charge": {"+2": {"nearest_atoms_Å": {"B": [1.9, 1.9, 1.9, 1.9]}, "guest_off_its_site_Å": 0.01, "largest_move_of_a_host_atom_Å": 0.34, "the_cell's_moment_μB": 0, "highest_filled_orbital": {"eV": -0.32, "percent_on_the_guest": 1}, "lowest_empty_orbital": {"eV": 5.77, "percent_on_the_guest": 4}}, "+1": {"nearest_atoms_Å": {"B": [1.89, 1.89, 1.89, 2.12]}, "guest_off_its_site_Å": 0.05, "largest_move_of_a_host_atom_Å": 0.6, "the_cell's_moment_μB": 1, "moment_on_the_guest_μB": 0.05, "highest_filled_orbital": {"eV": 4.23, "percent_on_the_guest": 5}, "lowest_empty_orbital": {"eV": 5.85, "percent_on_the_guest": 3}}, "0": {"nearest_atoms_Å": {"B": [1.88, 1.89, 1.89, 2.23]}, "guest_off_its_site_Å": 0.07, "largest_move_of_a_host_atom_Å": 0.74, "the_cell's_moment_μB": 0, "highest_filled_orbital": {"eV": 4.02, "percent_on_the_guest": 2}, "lowest_empty_orbital": {"eV": 6.43, "percent_on_the_guest": 3}}, "-1": {"nearest_atoms_Å": {"B": [1.85, 1.86, 2.11, 2.22]}, "guest_off_its_site_Å": 0.05, "largest_move_of_a_host_atom_Å": 0.69, "the_cell's_moment_μB": 1, "moment_on_the_guest_μB": 0.06, "highest_filled_orbital": {"eV": 4.74, "percent_on_the_guest": 6}, "lowest_empty_orbital": {"eV": 6.4, "percent_on_the_guest": 3}}, "-2": {"nearest_atoms_Å": {"B": [1.85, 1.85, 2.22, 2.22]}, "guest_off_its_site_Å": 0.05, "largest_move_of_a_host_atom_Å": 0.68, "the_cell's_moment_μB": 0, "highest_filled_orbital": {"eV": 3.41, "percent_on_the_guest": 4}, "lowest_empty_orbital": {"eV": 6.65, "percent_on_the_guest": 1}}}}, "DD-RSH-CAM": {"moments_and_shares": "Hirshfeld's and Voronoi's, in our DFT code", "nearest_atoms_of_the_replaced_atom_Å": {"B": [1.56, 1.56, 1.56, 1.56]}, "by_charge": {"+2": {"nearest_atoms_Å": {"B": [1.9, 1.9, 1.9, 1.9]}, "guest_off_its_site_Å": 0.0, "largest_move_of_a_host_atom_Å": 0.34, "the_cell's_moment_μB": 0, "highest_filled_orbital": {"eV": -0.34, "percent_on_the_guest": 1}, "lowest_empty_orbital": {"eV": 6.58, "percent_on_the_guest": 4}}, "+1": {"nearest_atoms_Å": {"B": [1.89, 1.89, 1.89, 2.12]}, "guest_off_its_site_Å": 0.05, "largest_move_of_a_host_atom_Å": 0.6, "the_cell's_moment_μB": 1, "moment_on_the_guest_μB": 0.05, "highest_filled_orbital": {"eV": 4.41, "percent_on_the_guest": 5}, "lowest_empty_orbital": {"eV": 6.67, "percent_on_the_guest": 3}}, "0": {"nearest_atoms_Å": {"B": [1.89, 1.89, 1.89, 2.23]}, "guest_off_its_site_Å": 0.07, "largest_move_of_a_host_atom_Å": 0.74, "the_cell's_moment_μB": 0, "highest_filled_orbital": {"eV": 4.2, "percent_on_the_guest": 2}, "lowest_empty_orbital": {"eV": 7.21, "percent_on_the_guest": 3}}, "-1": {"nearest_atoms_Å": {"B": [1.85, 1.86, 2.11, 2.22]}, "guest_off_its_site_Å": 0.04, "largest_move_of_a_host_atom_Å": 0.69, "the_cell's_moment_μB": 1, "moment_on_the_guest_μB": 0.06, "highest_filled_orbital": {"eV": 4.9, "percent_on_the_guest": 6}, "lowest_empty_orbital": {"eV": 7.21, "percent_on_the_guest": 2}}, "-2": {"nearest_atoms_Å": {"B": [1.85, 1.85, 2.22, 2.22]}, "guest_off_its_site_Å": 0.04, "largest_move_of_a_host_atom_Å": 0.68, "the_cell's_moment_μB": 0, "highest_filled_orbital": {"eV": 3.52, "percent_on_the_guest": 4}, "lowest_empty_orbital": {"eV": 7.43, "percent_on_the_guest": 1}}}}}, "structure": {"host": {"relaxed_in": "r²SCAN", "relaxed_by": "our DFT code", "cell": {"a": 3.61}, "sites": [["B", "4a", 0, 0, 0], ["N", "4c", 0.25, 0.25, 0.25]], "starting_structure": "a measured one from the Crystallography Open Database"}, "defect_in_r²SCAN": {"supercell_vectors_Å": [[-7.219, 0.0, 7.219], [0.0, 7.219, 7.219], [-7.219, 7.219, 0.0]], "the_16_nearest_atoms_from_the_guest_by_charge_Å": {"+2": [["B", -1.09, -1.1, -1.1], ["B", -1.1, 1.1, 1.09], ["B", 1.1, 1.1, -1.1], ["B", 1.1, -1.1, 1.09], ["N", -1.84, 0.01, 1.83], ["N", 0.01, -1.84, 1.84], ["N", -0.01, 1.84, 1.84], ["N", 1.84, -0.01, 1.84], ["N", -1.84, -1.84, -0.02], ["N", -1.84, 1.84, 0.0], ["N", 1.84, -1.84, 0.0], ["N", 1.84, 1.84, -0.02], ["N", -1.84, -0.01, -1.85], ["N", 0.01, 1.84, -1.85], ["N", -0.01, -1.84, -1.85], ["N", 1.84, 0.01, -1.85]], "+1": [["B", 1.11, 1.12, -1.02], ["B", 1.11, -1.04, 1.12], ["B", -1.04, 1.11, 1.12], ["B", -1.24, -1.24, -1.22], ["N", 0.04, -1.82, -1.81], ["N", -1.83, 0.04, -1.81], ["N", -1.83, -1.82, 0.05], ["N", 1.87, 0.05, -1.8], ["N", 0.04, 1.87, -1.8], ["N", 1.87, -1.81, 0.05], ["N", -1.81, 1.87, 0.05], ["N", -1.81, 0.05, 1.88], ["N", 0.04, -1.81, 1.88], ["N", 1.87, 1.87, 0.03], ["N", 1.87, 0.02, 1.88], ["N", 0.02, 1.87, 1.88]], "0": [["B", 1.12, -1.02, 1.13], ["B", -1.02, 1.12, 1.13], ["B", 1.13, 1.13, -1.02], ["B", -1.3, -1.29, -1.29], ["N", 0.08, -1.79, -1.79], ["N", -1.8, 0.08, -1.8], ["N", -1.8, -1.8, 0.08], ["N", 1.89, 0.06, -1.79], ["N", 1.89, -1.79, 0.06], ["N", 0.06, 1.89, -1.79], ["N", -1.8, 1.89, 0.06], ["N", 0.06, -1.79, 1.89], ["N", -1.8, 0.06, 1.89], ["N", 1.88, 1.89, 0.04], ["N", 1.88, 0.04, 1.89], ["N", 0.03, 1.88, 1.89]], "-1": [["B", 1.03, -1.06, 1.12], ["B", -1.07, 1.05, 1.11], ["B", -1.25, -1.23, -1.18], ["B", 1.27, 1.31, -1.26], ["N", -0.11, 1.82, -1.77], ["N", 1.84, -0.02, -1.81], ["N", 0.0, -1.86, -1.8], ["N", 1.82, -1.85, 0.06], ["N", -1.88, 0.0, -1.81], ["N", 1.84, 1.85, 0.07], ["N", -1.87, 1.84, 0.07], ["N", 1.82, -0.02, 1.89], ["N", -1.87, -1.85, 0.06], ["N", -0.01, -1.84, 1.89], ["N", -0.03, 1.84, 1.89], ["N", -1.86, 0.01, 1.89]]}}}, "notes": {"on all the methods": ["Charges from +2 to −2 were calculated, in a supercell of 128 atoms whose images lie 10.2 Å apart. There, at one mean-value k-point, away from Γ, VASP relaxed 51 defect structures with PBEsol, and then, with r²SCAN, the best at each charge that the defect held. A relaxation stops, often at its first step in the second functional, once it is predicted to gain under 4 meV more in the first or 8 meV in the second (16 after its first step), and that gain is counted. One that runs out of steps may have up to 50 meV left. The size correction (after Kumagai and Oba) uses a static permittivity of 6.9. Of the structures in PBEsol, 32 began from random distortions, at charges of +2, +1, 0 and −1, and four of these came to no usable end. Where PBEsol left other forms near the best there, the lowest few were relaxed in r²SCAN too. Last, two in PBEsol began from the best structure of a nearby charge. That stage found no clearly lower state that is counted.", "Only the nearest neighbours are listed, so longer bonds may be left out.", "Every value leaves out spin–orbit coupling, which in r²SCAN hardly changes the host's gap.", "The host was relaxed with its symmetry kept. On a coarser k-mesh that both codes took, VASP's gap with the supercell's PAW files differs from our DFT code's in HSE06 by −0.008 eV (−0.1%), and in DD-RSH-CAM by −0.005 eV (−0.1%).", "DD-RSH-CAM's share of exact exchange comes from the electronic permittivity in r²SCAN, and wasn't made self-consistent. Fitted to the screening in the random-phase approximation on r²SCAN's bands, its inverse range is 1.65 Å⁻¹.", "The search can still miss a lower structure. In 91 settled defects of a random sample, twelve further random starting structures at each charge that they held lowered the least energy at some Fermi level by over 0.1 eV in 11, in r²SCAN's first supercell. The median of those falls was 0.4 eV (17% of the gap), and the largest 1.9 eV. Counting unstable charges too, 27 of 424 states fell by over 0.1 eV. This record's values include no such further random structures.", "To scale any error here, 0.1 eV is 1.7% of this crystal's gap in HSE06. The tests and other runs of ours that the methods' notes cite mostly used earlier builds of the programs."], "on r²SCAN": ["Aligned by the mean electrostatic potential, HSE06's valence-band top lies 0.70 eV below r²SCAN's, and its conduction-band bottom 0.11 eV above r²SCAN's, whose gap is 4.98 eV with the supercell's settings. Unless it is said below, a deep level stays put while those edges move, so its depth changes by that edge's shift.", "With r²SCAN, VASP also relaxed the states that are stable or nearly so in a larger supercell, of 280 atoms whose images lie 13.0 Å apart, and corrected them likewise. That changed their energies by −0.20 eV at +2, −0.15 eV at +1, −0.10 eV at 0 and −0.35 eV at −1. The results include those changes, while the structures and the relaxation that follows a capture are the first cell's. Any other charge takes the change of the nearest one that was repeated. Counting from the valence-band top, the first cell alone gave (+2/+1) at 4.50 eV; (+1/0) at 5.08 eV. A still larger cell might move (0/−1) and the formation energy by up to as much again, either way.", "At a charge of +2, it has 4 B at 1.90 Å, where N had 4 B at 1.56 Å. At a charge of +1, with one unpaired electron and 58% of the atoms' spin on one B, it has 4 B at 1.88 to 2.14 Å, where N had 4 B at 1.56 Å. At a charge of −1, with one unpaired electron and 54% of the atoms' spin on one B, it has 4 B at 1.86 to 2.22 Å, where N had 4 B at 1.56 Å.", "Of that relaxation, 0.12 eV is the correction for the cell's size, mostly for the ions' polarisation beyond it. The motion and its forces are only those within the cell. That makes the band 0.85 eV wide at half its height in the cold, and 0.87 eV at 300 K. The two states' parabolas cross 2.2 eV up, which is the classical barrier to capture without light. Any error in HSE06's gap passes into these energies. Stiff modes rule the phonons' mean energy, so the Huang–Rhys factor is a lower bound. In our tests of an earlier version of this method in GaN, emission peaks were 0.15 to 0.9 eV too low, or 4 to 26% of its gap.", "Br₂ and N₂ are taken as no richer than at 1000 K and 1 bar, and all else is at 0 K.", "The supercell's shape and volume were held, and the strain around this Br reaches its images, so the formation energies may be too high or too low.", "At a charge of −2, where it isn't stable, the last carriers may be the band's own, which only so small a cell holds near the defect. The size correction reaches 1.6 eV in the first supercell, so the energy at a charge of +2 is less sure. The level (0/−1) lies inside r²SCAN's own conduction band, and would leave the gap if it moved with that edge to HSE06's. The level (0/−1) lies so near the conduction-band bottom that the charge −1 may not be stable. HSE06 often makes so wide a gap too narrow, by a few tenths of an eV or, in the widest, by over 2 eV, so levels may lie further from one edge or both than is given, and one just inside the true gap may be missed. The edges' error also passes into the formation energies of charged states, and of those with a shallow or localised carrier.", "The chemical potentials rest on energies at 0 K in r²SCAN, by our DFT code, of the elements, the host and any competing phases, each relaxed within its symmetry and searched for lower magnetic states in small cells. Those phases were picked from lists of known and predicted crystals by earlier calculations and learned potentials' estimates, so one may have been missed. Unmeasured cells that seem to be only the host with a little of the guest weren't counted."], "on HSE06": ["Our DFT code then relaxed the perfect cell and five of the defect's structures in HSE06, on the same lattice. The perfect cell's atoms hardly moved. The valence-band top is the perfect cell's highest level, moved by HSE06's step from its k-point to the true top, and the gap of 5.8 eV is HSE06's by our DFT code.", "At each structure's end our DFT code searched for a lower electronic state, with the net spin free. The atoms were held in that search, so it can miss a state that is lower only once they have moved. For the states that count it found none more than 0.03 eV lower.", "With r²SCAN, VASP also relaxed the states that are stable or nearly so in a larger supercell, of 280 atoms whose images lie 13.0 Å apart, and corrected them likewise. That changed their energies by −0.20 eV at +2, −0.15 eV at +1, −0.10 eV at 0 and −0.35 eV at −1. HSE06 wasn't run in that cell, and its energies at those charges are given the same changes. A still larger cell might move a level by up to as much again, either way. Any other charge takes the change of the nearest one that was repeated.", "At a charge of +2, it has 4 B at 1.90 Å, where N had 4 B at 1.56 Å. At a charge of +1, with one unpaired electron, it has 4 B at 1.89 to 2.12 Å, where N had 4 B at 1.56 Å. At a charge of 0, it has 4 B at 1.88 to 2.23 Å, where N had 4 B at 1.56 Å, and one B atom has moved 0.7 Å away from the defect's site. At a charge of −1, with one unpaired electron, it has 4 B at 1.85 to 2.22 Å, where N had 4 B at 1.56 Å. At a charge of −2, it has 4 B at 1.85 to 2.22 Å, where N had 4 B at 1.56 Å.", "The defect's own relaxation in HSE06 gained 0.00 eV at +2, 0.01 eV at +1, 0.01 eV at 0, 0.01 eV at −1 and 0.23 eV at −2.", "The atoms then move, by 1.1 amu^½ Å in mass-weighted distance, and give 1.07 eV to phonons, so the emission peaks at 3.48 eV. Of that relaxation, 0.13 eV is the correction for the cell's size, mostly for the ions' polarisation beyond it. The motion and its forces are only those within the cell. By the forces that set off that motion, the phonons' mean energy is 108 meV, and so the Huang–Rhys factor is 10.0. That makes the band 0.80 eV wide at half its height in the cold, and 0.81 eV at 300 K. The two states' parabolas cross 2.8 eV up, which is the classical barrier to capture without light. Any error in HSE06's gap passes into these energies. Stiff modes rule the phonons' mean energy, so the Huang–Rhys factor is a lower bound. This hybrid's light, as it's calculated here, wasn't checked against measurement.", "That near the conduction-band bottom, and at so high a charge, (−1/−2) may not lie in the gap at all, given the error of the correction for the cell's size.", "The charge −1 is stable by only 0.04 eV, which is within this method's error, so it may not be stable at all. HSE06 often makes so wide a gap too narrow, by a few tenths of an eV or, in the widest, by over 2 eV, so levels may lie further from one edge or both than is given, and one just inside the true gap may be missed."], "on DD-RSH-CAM": ["Our DFT code then relaxed the perfect cell and five of the defect's structures in DD-RSH-CAM, on the same lattice. The perfect cell's atoms hardly moved. The valence-band top is the perfect cell's highest level, moved by DD-RSH-CAM's step from its k-point to the true top, and the gap of 6.5 eV is DD-RSH-CAM's by our DFT code. DD-RSH-CAM's share of exact exchange falls from 100% at short range to 22% at long range, which is the inverse of the crystal's electronic permittivity, and is half way between at 0.3 Å.", "At each structure's end our DFT code searched for a lower electronic state, with the net spin free. The atoms were held in that search, so it can miss a state that is lower only once they have moved. For the states that count it found none more than 0.03 eV lower.", "With r²SCAN, VASP also relaxed the states that are stable or nearly so in a larger supercell, of 280 atoms whose images lie 13.0 Å apart, and corrected them likewise. That changed their energies by −0.20 eV at +2, −0.15 eV at +1, −0.10 eV at 0 and −0.35 eV at −1. DD-RSH-CAM wasn't run in that cell, and its energies at those charges are given the same changes. A still larger cell might move a level by up to as much again, either way. Any other charge takes the change of the nearest one that was repeated.", "As the Fermi level rises through the gap, the defect's charge goes from +2 to +1, then 0, then −1, then −2. (+2/+1) lies 5.09 eV above the valence-band top and 1.45 eV below the conduction-band bottom. (+1/0) lies 5.54 eV above the valence-band top and 1.00 eV below the conduction-band bottom. (0/−1) lies 6.17 eV above the valence-band top and 0.37 eV below the conduction-band bottom. (−1/−2) lies 6.24 eV above the valence-band top and 0.30 eV below the conduction-band bottom.", "That puts (+2/+1) 1.24 eV, (+1/0) 0.66 eV and (0/−1) 0.04 eV below HSE06's conduction-band bottom.", "At a charge of +2, it has 4 B at 1.90 Å, where N had 4 B at 1.56 Å. At a charge of +1, with one unpaired electron, it has 4 B at 1.89 to 2.12 Å, where N had 4 B at 1.56 Å. At a charge of 0, it has 4 B at 1.89 to 2.23 Å, where N had 4 B at 1.56 Å, and one B atom has moved 0.7 Å away from the defect's site. At a charge of −1, with one unpaired electron, it has 4 B at 1.85 to 2.22 Å, where N had 4 B at 1.56 Å. At a charge of −2, it has 4 B at 1.85 to 2.22 Å, where N had 4 B at 1.56 Å.", "The defect's own relaxation in DD-RSH-CAM gained 0.01 eV at +2, 0.01 eV at +1, 0.01 eV at 0, 0.01 eV at −1 and 0.25 eV at −2.", "At a charge of +1 the defect can capture a hole from the valence-band top, which frees 5.09 eV. The atoms then move, by 1.0 amu^½ Å in mass-weighted distance, and give 1.09 eV to phonons, so the emission peaks at 4.00 eV. Of that relaxation, 0.14 eV is the correction for the cell's size, mostly for the ions' polarisation beyond it. The motion and its forces are only those within the cell. By the forces that set off that motion, the phonons' mean energy is 110 meV, and so the Huang–Rhys factor is 9.9. That makes the band 0.81 eV wide at half its height in the cold, and 0.83 eV at 300 K. The two states' parabolas cross 3.7 eV up, which is the classical barrier to capture without light. Any error in DD-RSH-CAM's gap passes into these energies. Stiff modes rule the phonons' mean energy, so the Huang–Rhys factor is a lower bound. This hybrid's light, as it's calculated here, wasn't checked against measurement.", "That near the conduction-band bottom, and at so high a charge, (−1/−2) may not lie in the gap at all, given the error of the correction for the cell's size.", "The charge −1 is stable by only 0.04 eV, which is within this method's error, so it may not be stable at all."]}, "run_times": ["HSE06 single point, with a search for lower states, in our DFT code, 2 runs (128 atoms): 192 to 215 s each on 8 vCPUs (AMD EPYC, Intel Xeon).", "HSE06 relaxation, with a search for lower states, in our DFT code, 6 runs (128 atoms): 81 to 1,435 s each on 8 vCPUs (AMD EPYC, Intel Xeon).", "HSE06 band edges of the host in our DFT code (2 atoms): 5 s on 16 vCPUs (AMD EPYC).", "DD-RSH-CAM single point, with a search for lower states, in our DFT code, 2 runs (128 atoms): 258 to 271 s each on 8 vCPUs (AMD EPYC, Intel Xeon).", "DD-RSH-CAM relaxation, with a search for lower states, in our DFT code, 6 runs (128 atoms): 178 to 2,237 s each on 8 vCPUs (AMD EPYC, Intel Xeon).", "DD-RSH-CAM band edges of the host in our DFT code (2 atoms): 8 s on 16 vCPUs (AMD EPYC).", "HSE06 single point of a reference in our DFT code, 2 runs (2 to 4 atoms): 8 to 24 s each on 8 vCPUs (AMD EPYC).", "r²SCAN single point, with a search for lower states, in our DFT code, 5 runs (128 atoms): 38 to 164 s each on 8 vCPUs (AMD EPYC, Intel Xeon).", "r²SCAN single point of a reference in our DFT code, 2 runs (2 to 4 atoms): 3 to 4 s each on 8 vCPUs (AMD EPYC).", "G₀W₀ of the host in our DFT code (2 atoms): 7 s on 16 vCPUs (AMD EPYC).", "G₀W₀ of a doped supercell in our DFT code, 2 runs (128 atoms): 131 to 132 s each on 16 vCPUs (Intel Xeon)."]}